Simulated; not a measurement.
{"title": "SiHCl(g) → SiHCl*, at neighbouring atoms of two dimers in one row (bare Si and bare Si) on Si(001)-2×1", "sort": "addition to dangling bonds", "process": "epitaxy on Si from the vapour, or its doping, pretreatment or contamination", "equation": "SiHCl(g) → SiHCl*", "surface": "Si(001)-2×1: rows of dimers, eight to a cell. It is clean. The site is neighbouring atoms of two dimers in one row (Si and Si), which are bare. In the equation, * marks a group on the surface.", "molecules": ["chlorosilylene"], "series": [{"series": "addition to dangling bonds, as the reaction changes (crystal: Si; face: (001)-2×1; cover of the other sites: none; at neighbouring atoms of two dimers in one row (bare Si and bare Si))", "what_changes": "the reaction", "here": "SiHCl(g) → SiHCl*"}, {"series": "addition to dangling bonds, as the site changes (reaction: SiHCl(g) → SiHCl*; crystal: Si; face: (001)-2×1; cover of the other sites: none)", "what_changes": "the site", "here": "at neighbouring atoms of two dimers in one row (bare Si and bare Si)"}, {"series": "addition to dangling bonds, as the crystal changes (reaction: SiHCl(g) → SiHCl*; face: (001)-2×1; cover of the other sites: none; site: neighbouring atoms of two dimers in one row)", "what_changes": "the crystal", "here": "Si, at neighbouring atoms of two dimers in one row (bare Si and bare Si)"}, {"series": "addition to dangling bonds, as the site's atoms change (reaction: SiHCl(g) → SiHCl*; crystal: Si; face: (001)-2×1; cover of the other sites: none; site: neighbouring atoms of two dimers in one row)", "what_changes": "the site's atoms", "here": "at neighbouring atoms of two dimers in one row (bare Si and bare Si)"}], "method": {"slab": "The slab has 7 atomic layers, and was built at the bulk's r²SCAN+rVV10 lattice constants. Its lowest two layers are held, as is the underside's ending of H. The top's reconstruction and cover were chosen, and weren't tested against others. For this record DFT relaxed all but the 64 held atoms of the slab's 144 (Si₁₁₂H₃₂), in a periodic cell of 15.37 by 15.37 Å at 90° (2.36 nm²) that is 27.5 Å high.", "dft": "Plane-wave PAW DFT in our DFT code, with a cutoff of 510 eV (around which the plane waves fade out), the single k-point (0.25, 0.25), Gaussian smearing of 0.02 eV and a dipole correction. Each gas is one molecule in a box, at the same cutoff. Structures were converged on r²SCAN+rVV10's own forces, to 0.03 eV/Å unless a doubt says otherwise, by our optimiser, in which a learned potential only chooses the next point. Each energy is then a single point with a search for lower electronic states, magnetic ones included. The values in HSE06-D3(BJ), rev-vdW-DF2 and RPBE are such single points on r²SCAN+rVV10's structures, and not those methods' own minima or saddles. RPBE has no dispersion term, so can put a state that dispersion binds, as it does a large adsorbed molecule, far too high.", "search": "Paths were searched with the potential PET-MAD (PET-MAD-S 1.6, learned from r²SCAN without spin), with D3(BJ) added. From 1 choice of reacting atoms it relaxed 112 poses with the bonds half made, tried to climb from 9 of them to saddles, and drove the bonds from 10 other starts, and found 12 paths, repeats included. One of the lowest paths was then tried in DFT. A lower path, or another reaction altogether, may exist. Any barrier between the gas and the path's start wasn't searched for in DFT.", "zero_point_terms": "They are harmonic, from the vibrations of 10 atoms at and around the reacting bonds, with all the others held. Each is for r²SCAN+rVV10's own states, and needn't suit a method whose value is between others."}, "known_errors": ["This sort of step missed our check against measurements. Against the measured activation energy of acetylene's sticking on Si(001), with zero-point terms added and the lowest of our mechanisms, r²SCAN+rVV10 was 0.50 eV too low (311% of its size). On the same structures the error was 0.48 eV (302%) in HSE06-D3(BJ), 0.41 eV (255%) in rev-vdW-DF2, 0.01 eV (6%) in RPBE. An apparent activation energy of sticking is only a rough measure of the saddle's energy from the gas.", "In 94 random steps of this kind, a second search with two to four times the tries found a path more than 0.1 eV lower, or one with no barrier, in 6, where barriers averaged 1.0 eV. Six slower ones hadn't ended, and neither search can find a mechanism that wasn't among its routes.", "On our structures, mostly of non-metals, VASP's single points repeated 133 of r²SCAN+rVV10's barriers to 0.008 eV on average (1% of their mean size), and 159 reaction energies to 0.012 eV (1%). A finer k-mesh moved such values by under 0.01 eV on average (under 1%), and by 0.17 eV at most.", "Energies are electronic ones, extrapolated to no smearing, with no zero-point, thermal or entropy terms and no spin–orbit coupling. They hold for this slab and coverage, and the slab's size wasn't varied for this case."], "doubts": ["Some of these results are doubtful; see the notes after them."], "reacting_bonds": {"site_and_mechanism": "the Si atom bridges the two sites", "bonds_to_form": ["Si145–Si11", "Si145–Si15"]}, "outcome": "No barrier was found along this path. DFT followed it downhill to the reacted state. It starts 0.27 eV below the reactants apart, with the gas's nearest atom 3.9 Å from one of the surface's.", "values": [{"quantity": "barrier from the path's start to its end", "definition": "No saddle was found, in r²SCAN+rVV10. The other methods didn't test that.", "eV": {"r²SCAN+rVV10": 0.0}}, {"quantity": "reaction energy", "definition": "The energy of the path's end less that of the reactants apart. It's negative where the step releases energy. The product is the minimum in which this path ends, relaxed again from a start with unpaired spins, and may not be the lowest.", "eV": {"r²SCAN+rVV10": -3.34, "HSE06-D3(BJ)": -3.28, "rev-vdW-DF2": -2.72, "RPBE": -2.33}, "agreement": "The slab's 3 methods with dispersion agree on the sign, and span 0.62 eV, or 19% of r²SCAN+rVV10's value. RPBE, without dispersion, has the same sign as r²SCAN+rVV10.", "zero_point_term_to_add_eV": {"r²SCAN+rVV10": 0.11}}], "notes": ["HSE06-D3(BJ)'s values are less sure, since the program warned of the surface before the step and the path's end (dispersion reference change)."], "states": {"about": "All of these are r²SCAN+rVV10's, unless a key names another method. An atom's number is its place in the cell, and a bonded neighbour is any atom within about 1.3 times the sum of the covalent radii, which at a saddle can be a mere contact. Energies count from the surface before the step, with any arriving gas far away. Stiff vibrations are the harmonic ones above 1300 cm⁻¹, of the atoms around the reacting bonds alone. Bader's charges are left out where their basins were doubtful, and on a slab with covalent bonds between like atoms, where their signs can mislead. Löwdin's are on another scale, and are too positive by the electrons that their orbitals miss, as their mean shows. Atoms' moments are Hirshfeld's. A slab's gap and edges are those of the whole thin slab at its k-points, surface states and underside included, so they aren't the material's own. Those points omit Γ, so they can overstate even the slab's gap, and serve only to compare states. Where a molecule has no bound empty level, its LUMO is a state of its box. The dipole is the whole cell's, and is positive where its positive end is on top.", "in_order": [{"state": "the surface before the step", "is": "a minimum", "bonded_neighbours_Å": {"Si11": "Si12 2.34, Si23 2.39, Si27 2.39", "Si15": "Si27 2.33, Si31 2.33, Si16 2.34"}, "loewdin_charges_e": {"Si11": -0.12, "Si15": 0.24, "mean of all atoms": 0.04}, "gap_eV": {"r²SCAN+rVV10": 0.58, "HSE06-D3(BJ)": 0.96}, "band_edges_from_the_vacuum_eV": {"r²SCAN+rVV10": {"highest_filled": -5.34, "lowest_empty": -4.76}, "HSE06-D3(BJ)": {"highest_filled": -5.51, "lowest_empty": -4.55}}, "dipole_e_Å": -0.33}, {"state": "the arriving gas", "is": "a molecule of SiHCl", "stiff_vibrations_per_cm": [2000], "bonded_neighbours_Å": {"Si145": "H147 1.53, Cl146 2.08"}, "loewdin_charges_e": {"Si145": 0.46, "mean of all atoms": 0.06}, "homo_lumo_gap_eV": {"r²SCAN+rVV10": 2.43, "HSE06-D3(BJ)": 3.25}}, {"state": "the path's start", "is": "no minimum, but the point from which DFT's free relaxation began, as the potential's search placed it", "energy_eV": -0.27, "lengths_Å": {"Si145–Si11": 3.88, "Si145–Si15": 4.33}}, {"state": "the path's end", "is": "a minimum", "energy_eV": -3.34, "lengths_Å": {"Si145–Si11": 2.39, "Si145–Si15": 2.4}, "stiff_vibrations_per_cm": [2139], "bonded_neighbours_Å": {"Si11": "Si27 2.36, Si12 2.39, Si145 2.39, Si23 2.40", "Si15": "Si27 2.35, Si16 2.39, Si145 2.40, Si31 2.41", "Si145": "H147 1.49, Cl146 2.07, Si11 2.39, Si15 2.40"}, "loewdin_charges_e": {"Si11": 0.01, "Si15": 0.0, "Si145": 0.53, "mean of all atoms": 0.04}, "moments_muB": {"cell": 0.0, "Si16": -0.56, "Si12": 0.56}, "gap_eV": {"r²SCAN+rVV10": 0.54, "HSE06-D3(BJ)": 0.89}, "dipole_e_Å": -0.38}]}, "structures": {"about": "Positions in Å of the reacting groups and the atoms that hold them, with the vacuum along +z. The slab is periodic in its plane, so two bonded atoms may be printed a cell apart. The minima and saddles are r²SCAN+rVV10's.", "the path's start": "Si11 8.32 7.71 15.32; Si12 10.56 7.70 14.57; Si15 8.70 11.54 14.59; Si16 10.94 11.54 15.29; Si23 7.78 5.89 13.84; Si27 7.80 9.52 13.84; Si31 7.80 13.56 13.82; Si145 8.22 9.85 18.56; Cl146 8.80 9.45 20.53; H147 6.73 9.74 18.85", "the path's end": "Si11 8.44 7.90 14.98; Si12 10.82 7.71 14.91; Si15 8.38 11.36 14.97; Si16 10.76 11.47 14.92; Si23 7.75 5.88 13.88; Si27 7.85 9.62 13.48; Si31 7.77 13.44 13.92; Si145 7.61 9.61 16.43; Cl146 7.99 9.62 18.46; H147 6.12 9.59 16.25"}, "notes_on_the_results": {"doubts": ["A further relaxation, which began with an unpaired electron on each lone dangling bond, lowered the path's end by 0.15 eV in r²SCAN+rVV10, and the values use that form. The way to it wasn't calculated, and any other state with two such bonds may be too high by about as much."]}, "run_times": ["relaxations with the learned potential PET-MAD and D3(BJ) (144 atoms): 34 s on 8 vCPUs (AMD EPYC).", "r²SCAN+rVV10 relaxation in our DFT code, with the learned potential PET-MAD choosing the steps, 4 runs (144 to 149 atoms): 44 to 279 s each on 16 vCPUs (AMD EPYC, Intel Xeon).", "r²SCAN+rVV10 single point in our DFT code, with a search for lower electronic states, 5 runs (144 to 147 atoms): 110 to 367 s each on 16 vCPUs (AMD EPYC, Intel Xeon).", "search for the step's paths with the learned potential PET-MAD and D3(BJ) (147 atoms): 3,121 s on 16 vCPUs (AMD EPYC).", "r²SCAN+rVV10 relaxation of a molecule in our DFT code, with the learned potential PET-MAD choosing the steps (3 atoms): 22 s on 8 vCPUs (Intel Xeon).", "r²SCAN+rVV10 single point of a molecule in our DFT code, with a search for lower electronic states (3 atoms): 26 s on 8 vCPUs (AMD EPYC).", "r²SCAN+rVV10 search for saddles and their ends in our DFT code, with the learned potential PET-MAD choosing the steps (147 atoms): 389 s on 16 vCPUs (AMD EPYC).", "rev-vdW-DF2 single point of a molecule in our DFT code, with a search for lower electronic states (3 atoms): 26 s on 8 vCPUs (AMD EPYC).", "RPBE single point of a molecule in our DFT code, with a search for lower electronic states (3 atoms): 14 s on 8 vCPUs (AMD EPYC).", "HSE06-D3(BJ) single point of a molecule in our DFT code, with a search for lower electronic states (3 atoms): 21 s on 8 vCPUs (AMD EPYC).", "rev-vdW-DF2 single point in our DFT code, with a search for lower electronic states, 2 runs (144 to 147 atoms): 59 to 155 s each on 16 vCPUs (AMD EPYC).", "RPBE single point in our DFT code, with a search for lower electronic states, 2 runs (144 to 147 atoms): 51 to 218 s each on 16 vCPUs (AMD EPYC, Intel Xeon).", "HSE06-D3(BJ) single point in our DFT code, with a search for lower electronic states (144 atoms): 22 s on one H200.", "HSE06-D3(BJ) single point in our DFT code, with a search for lower electronic states (147 atoms): 599 s on 16 vCPUs (AMD EPYC).", "r²SCAN+rVV10 force constants by finite differences in our DFT code, 2 runs (144 to 147 atoms): 400 to 3,839 s each on 16 vCPUs (AMD EPYC).", "r²SCAN+rVV10 force constants by finite differences in our DFT code (3 atoms): 46 s on 8 vCPUs (AMD EPYC)."]}